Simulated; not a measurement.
{"formula": "Cs2PdAuO4", "space_group": "Amm2", "property": "effective masses", "method": {"name": "r²SCAN without spin–orbit coupling or phonons, as the bare bands' conductivity masses, averaged over each edge's carriers at 300 K", "program": "The DFT code and BoltzTraP2 26.3.1"}, "notes": ["A carrier's mass is the harmonic mean over directions.", "The distance to the next band is the least at one k-point, among the states within 0.1 eV of the edge.", "A density-of-states mass is that of one band with both spins which would hold as many carriers.", "Spin–orbit coupling on its heavy atoms can change the masses markedly.", "The moments are held in their order, which a real crystal may have lost at 300 K. Another order, even of nearly the same energy, can halve or double a heavy mass.", "The remaining notes are on the crystal's structure and ground state.", "r²SCAN can choose the wrong magnetic order, or give one to a crystal that really has none."], "caution": "Some of these results are doubtful; see the notes after them.", "structure": {"cell": {"a": 5.987, "b": 5.199, "c": 12.549}, "sites": [["Cs", "2a", 0, 0, 0], ["Cs", "2b", 0.5, 0, 0.3825], ["Pd", "2a", 0, 0, 0.693], ["Au", "2b", 0.5, 0, 0.6887], ["O", "4c", 0.2448, 0, 0.5867], ["O", "4c", 0.2535, 0, 0.795]], "relaxed_in": "r²SCAN", "starting_structure": "a calculated one from the Open Quantum Materials Database"}, "values": {"electron_mass_mₑ": 3.9, "electron_masses_by_direction_mₑ": {"along a": 1.4, "along b": 23, "along c": 47}, "electron_density_of_states_mass_mₑ": 4.7, "effective_density_of_conduction_states_at_300_K_per_cm3": 2.5e+20, "distance_to_the_next_conduction_band_of_its_spin_eV": 0.02, "distance_to_the_conduction_bottom_of_the_other_spin_eV": 1.8, "hole_mass_mₑ": 1.5, "hole_masses_by_direction_mₑ": {"along a": 0.54, "along b": 13, "along c": 20}, "hole_density_of_states_mass_mₑ": 2.5, "effective_density_of_valence_states_at_300_K_per_cm3": 1e+20, "distance_to_the_next_valence_band_of_its_spin_eV": 0.01, "distance_to_the_valence_top_of_the_other_spin_eV": 0.22}, "ground_state": {"method": "r²SCAN", "program": "dft", "energy_above_hull_meV_per_atom": 27, "magnetic_order": "ferromagnetic", "kind_of_order_is_decided_in_this_method": false}, "notes_on_the_results": {"notes": ["The gap of these bands, 0.11 eV, is well under HSE06's, 1.21, but HSE06 can overstate the gaps of such compounds, so either may be the nearer.", "The real crystal may be a metal, without these band edges.", "The magnetic cell is twice as large as the crystal's primitive cell. That folds the bands, so the next band can be the same one, brought from another wavevector.", "The remaining notes are on the crystal's structure and ground state.", "The magnetic order is undecided, since an order that lay near or below parallel spins in rougher runs has no final run on this structure.", "A distortion to a lower symmetry shifts atoms by up to 0.05 Å, which is averaged out in the structure that is given.", "Without a U, the gap in r²SCAN of a compound with moments on an open d shell can be several times too narrow."], "on_the_method": {"known_error": "We have no test on magnets or on bands as narrow as its electrons', whose masses depend strongly on the functional, and whose real carriers often hop as small polarons."}}, "run_times": {"this_property": ["r²SCAN single point with band energies, 6 runs (16 atoms, 96 k-points, spin-polarised): from 72 s (bands at 52 k-points) to 3.1 min (bands at 253 k-points) on 16 vCPUs, summing to 12 min.", "BoltzTraP2, band interpolation and Boltzmann transport (16 atoms, 6 bands, 680 irreducible k-points): 37 s on 4 vCPUs (AMD EPYC).", "Together these used 3.4 vCPU-hours."]}}